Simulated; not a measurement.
{"formula": "PdAg2Zn3", "space_group": "Cmmm", "property": "orbital make-up of the electronic states", "method": {"name": "r²SCAN, with Löwdin's projections of the states", "program": "our DFT code", "known_error": "In our tests on 61 crystals, our DFT code and VASP agreed within 0.05 eV on a centre and 1 point on a share nine times in ten, but another choice of orbitals often changes a share by 10 to 60% of itself, and typically moves a centre by 0.1 eV, or by 0.3 for an early metal's d and 0.7 for a metal's p."}, "notes": ["Our DFT code projects the states on free atoms' orbitals, made orthogonal by Löwdin's method, and our own script averages over energy, so counts and shares are approximate.", "A shell's centre is the mean energy of the middle 80% of its filled states, over all its element's atoms, and its marks are the means around their 10% and 90% points. Its count includes its share of the bonds, so a formally empty shell has one too.", "In our tests against measurement (in arXiv:1505.05245 and arXiv:2007.11150), r²SCAN put the d states of Zn and Cd 1.6 to 3.2 eV too high.", "Energies are from the Fermi level, and states are counted down to −12 eV, or −17 for Zn 3d. A shell may have gaps between its marks, so its centre is a mean and needn't be a level. Weight in a distant band can pull a mark far out, and the centre too.", "Densities of states are of both spins, and are converged to about 5%, except beside narrow peaks and in dips. Those at the Fermi level are averaged over about 0.1 eV, so beside a steep edge they take in its tail."], "caution": "Some of these results are doubtful; see the notes after them.", "structure": {"cell": {"a": 4.371, "b": 13.15, "c": 6.256}, "sites": [["Pd", "4i", 0, 0.3386, 0], ["Ag", "2a", 0, 0, 0], ["Ag", "2d", 0, 0, 0.5], ["Ag", "4j", 0, 0.3352, 0.5], ["Zn", "4l", 0, 0.5, 0.245], ["Zn", "8n", 0, 0.1727, 0.2354]], "relaxed_in": "r²SCAN", "starting_structure": "a calculated one from the Alexandria database"}, "values": {"filled_shells": {"Pd 4d": {"electrons_per_atom": 9.6, "centre_eV": -3.25, "lower_mark_eV": -5.4, "upper_mark_eV": -2.0}, "Ag 4d": {"electrons_per_atom": 9.9, "centre_eV": -5.4, "lower_mark_eV": -7.0, "upper_mark_eV": -4.2}, "Zn 3d": {"electrons_per_atom": 10.0, "centre_eV": -7.69, "lower_mark_eV": -8.0, "upper_mark_eV": -6.8}}, "states_at_the_fermi_level_per_eV_per_atom": 0.27, "mean_states_per_eV_per_atom_in_ranges_from_the_fermi_level": {"−1.5 to 0 eV": 0.32, "−0.3 to 0 eV": 0.3, "0 to 0.3 eV": 0.27, "0 to 1.5 eV": 0.23}, "shares_at_the_fermi_level_percent": {"Pd 4d": 11, "Ag 4d": 5, "Zn 3d": 1, "the rest": 83}, "states_at_the_fermi_level_per_eV_per_atom_of_its_element": {"Pd 4d": 0.18, "Ag 4d": 0.039, "Zn 3d": 0.005}}, "ground_state": {"method": "r²SCAN", "program": "our DFT code", "energy_above_hull_meV_per_atom": 36, "magnetic_order": "none"}, "notes_on_the_results": {"notes": ["Within 1.5 eV of the Fermi level the density of states, per eV and atom and averaged over about 0.1 eV, is highest (0.35) at −1.00 eV. Within 1.5 eV of the Fermi level it is lowest (0.19) at the upper end of that range.", "The rest of the states lies in shells that aren't named, such as most elements' outer s, or in no orbital, as between the atoms. At the Fermi level it is so large that the named shells are a poor description. Most metals' empty p shells aren't projected on, so their neighbours' counts and shares take in part of that weight."]}, "run_times": {"this_property": ["Our DFT code, r²SCAN single point with density of states (12 atoms, 486 k-points, 2,816-point k-mesh for the density of states): 65 s on 16 vCPUs (Intel Xeon)."]}}